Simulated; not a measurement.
{"material": "Au₃In₂ with Co on 5 of 12 Au sites", "family": "alloyed compounds of solder joints and wire bonds", "design": {"compound": "Au3In2", "pad_additive": "Co", "pad_percent": 40, "solder_additive": "none", "solder_percent": 40}, "method": "r²SCAN with PAW at 550 eV and 0.25 eV of Methfessel–Paxton smearing, on a k-mesh that stands for a block about 54 Å wide (80 Å for cells of up to eight atoms). The cell and atoms are relaxed within their starting symmetry, from a measured structure or a listed one that a learned potential may have relaxed. Additives sit where the learned potential PET-MAD, by relaxing candidates, finds them lowest. The elements and rivals were relaxed beforehand in the same way. Where a crystal has no moments and its bands overlap by under 0.4 eV, its gap is given too, in r²SCAN and HSE06, without spin–orbit coupling.", "check_against_measurements": {"summary": "For plain compounds the change of volume passed its check against diffraction, where differences between two missed by 1.6 percentage points (root mean square, 106 crystals), or 2.1 for those of Fe and Co (19). So did an additive's effect on it in alloys without Fe or Co, missing by 0.8 in 10 series. The heat was compared with calorimetry on 52 crystals, and on 11 additions, whose effects it missed by 3.7 kJ for each mole of atoms, against a bar of 2.5, and the energy above rivals is unchecked.", "properties": {"change of volume": {"bar": "missed, with an error in an additive's effect of 1.01 percentage points in alloys with Fe or Co, the only ones that missed, against a bar of 1 and 1.7 for predicting no change", "least_change_taken_as_resolved": "2.2 percentage points"}, "heat of reaction": {"bar": "missed, with an error in a change of 11 kJ for each mole of atoms, against a bar of 8 and 27 for predicting no change", "least_change_taken_as_resolved": "11.1 kJ/mol of atoms"}}}, "no_result": "The electrons did not reach self-consistency.", "run_times": ["search of arrangements with the learned potential PET-MAD (20 atoms): 113 s on 16 vCPUs (AMD EPYC).", "a step, with no result: 1,116 s on 16 vCPUs (AMD EPYC)."]}